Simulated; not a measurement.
{"step": "cyclo[C(CHCH3)CHCH(O)CHCHCH]* → cyclo[C(CHCH2)CHCH(O)CHCHCH]* + H*", "face": "Mo(111)", "about": "Part of a network of reactions for the thermal atomic layer deposition of Mo on itself. The slab was cut from the crystal at rev-vdW-DF2's lattice (a = 3.149 Å), and is 9.7 Å thick, with its lowest 50% of atoms held. In rev-vdW-DF2 its surface energy is 8% above that of the lowest face that was tried, (110). In rev-vdW-DF2's tests of this slab with Cl, CO and an adatom, a finer k-mesh than the energies' moved an energy of adsorption by up to 0.03 eV (1.5%), a wider cell (where the site was the same) by 0.010 eV (0.6%), and more held layers by 0.06 eV (3.7%), where the percentages are of those energies' mean size.", "method": "Plane-wave PAW DFT in our DFT code. rev-vdW-DF2 made the structures and vibrations, from starts that learned potentials proposed, and r²SCAN+rVV10, optB88-vdW and RPBE are single points on those structures. optB88-vdW is close kin to rev-vdW-DF2, so their agreement shows little, and RPBE has no dispersion, so it binds large fragments too weakly. A star marks what is adsorbed. Each fragment is alone in its cell on a clean face, where a film that grows is crowded and rough. Energies are electronic, with no zero-point energy unless they say so. The slab is Mo84, with its lowest 42 atoms held, in a cell of 1.20 nm² by 27.5 Å, with a dipole correction. Its k-mesh is 2×2 shifted for structures and 3×3 shifted for energies, which are extrapolated from a Gaussian smearing of 0.2 eV. Each energy had a search for lower electronic states. rev-vdW-DF2's also tested for a magnet, and the other methods have spin only where it found one. Wavenumbers are with the slab held still, so by the reduced mass the stretch of a bond to one of its atoms is too low, by up to about half where that atom is much the lighter. Reactants and products are each at their lowest found, and apart, from runs that aren't among those timed here. Atoms count as bonded within 1.22 times the sum of their covalent radii plus 0.1 Å, and hollows of different stacking aren't told apart.", "search": "The learned potential PET-MAD began 18 scans and 40 guesses with the bonds half made, and refined the lowest, which it also tried at 24 other places. Another learned potential climbed from 32 copies of the lowest tops. DFT tried 3 of the lowest paths, and a lower one may exist. Moves between sites and conformers are taken to be faster than the step. One calculator jumped between all these structures, which is the likely cause of any warning on its trajectory's energy.", "known_errors": ["Against 15 barriers of small molecules on Ru, Rh, Ir and NiAl, derived from measurements (three are those of functionals that match molecular beams, one of them RPBE), the mean absolute error was 0.41 eV (46% of the mean size) in rev-vdW-DF2, 0.50 (55%) in r²SCAN+rVV10, 0.35 (39%) in optB88-vdW and 0.16 (18%) in RPBE. On average rev-vdW-DF2 put the 7 from the gas 0.56 eV (77%) too low, the 5 splittings on the surface 0.29 eV (31%) too low and the 3 recombinations 0.28 eV (22%) too high. In rev-vdW-DF2, 29 differences between them of over 0.2 eV (0.87 on average) were 58% off, and 86% had the right sign. So rev-vdW-DF2 missed our pass mark (0.2 eV and 25%, with differences under 50% off and 85% right in sign). RPBE met it. Trends between faces are barely tested. No measured case had a halogen, a precursor or a large ligand, or was on Mo or a silicide.", "A random 162 steps were searched again on PET-MAD alone, about three times as hard and from another seed. In rev-vdW-DF2 its top was over 0.1 eV lower (about 14% of a typical barrier) in 24, and that much higher in 11. Only 10 of the lower ones were converged saddles that lead to the products, and those were at most 0.5 eV lower.", "As a test of the program alone, VASP made r²SCAN+rVV10 single points on the same structures for 1099 steps of smaller fragments without spin. Its barriers differed from our DFT code's by a mean 0.004 eV (0.6% of their mean size), and by at most 0.03."], "outcome": "The top is a saddle that was converged on DFT's forces, with a negative curvature along its mode. DFT relaxations from its two sides gave the structures before and after it. Those could stop at 0.05 eV/Å, so either may be a shelf and no true minimum.", "top_above_the_reactants_eV": {"rev-vdW-DF2": 0.35, "r²SCAN+rVV10": 0.3, "optB88-vdW": 0.45, "RPBE": 0.44, "range": "0.15 eV, 39% of their mean size (0.15 eV without RPBE)"}, "reaction_energy_eV": {"rev-vdW-DF2": -0.33, "r²SCAN+rVV10": -0.46, "optB88-vdW": -0.29, "RPBE": -0.23, "range": "0.23 eV, 70% of their mean size (0.17 eV without RPBE)", "signs": "agree"}, "rates": {"about": "By transition-state theory, at kT/h over the highest in free energy of the top and the two sides, with no tunnelling, diffusion or count of equivalent paths. Where two fragments meet, a constant is per site, and is to be multiplied by both coverages. The adsorbate's atoms vibrate harmonically on a rigid slab, with imaginary modes and those under 50 cm⁻¹ raised to that, which understates the entropy of what is loosely bound.", "°C": [200, 300, 400], "forward": {"rev-vdW-DF2_zero_point_change_to_the_top_eV": -0.2, "rev-vdW-DF2_prefactor_over_the_top_at_300_°C_per_s": "6.5e+12", "log10_rate_constant_per_s": {"rev-vdW-DF2": [11.1, 11.5, 11.7], "r²SCAN+rVV10": [11.6, 11.9, 12.1], "optB88-vdW": [10.0, 10.6, 11.0], "RPBE": [10.1, 10.7, 11.1], "range": [1.6, 1.3, 1.1], "range_without_RPBE": [1.6, 1.3, 1.1]}}, "backward": {"rev-vdW-DF2_zero_point_change_to_the_top_eV": 0.01, "rev-vdW-DF2_prefactor_over_the_top_at_300_°C_per_s": "8.1e+12", "log10_rate_constant_per_s": {"rev-vdW-DF2": [5.5, 6.9, 7.8], "r²SCAN+rVV10": [4.7, 6.1, 7.2], "optB88-vdW": [4.9, 6.3, 7.3], "RPBE": [5.7, 7.0, 7.9], "range": [1.0, 0.9, 0.7], "range_without_RPBE": [0.8, 0.8, 0.6]}}}, "in_rev-vdW-DF2": {"apart": {"cyclo[C(CHCH3)CHCH(O)CHCHCH]*": "C to 1 Mo (×6); C to 2 Mo; O to 2 Mo", "cyclo[C(CHCH2)CHCH(O)CHCHCH]*": "C to 2 Mo (×2); C to 1 Mo (×5); O to 2 Mo", "H*": "H to 2 Mo"}, "along_the_path": {"before": {"eV_against_the_top_on_the_structures_mesh": -0.23, "parting_C1–H4_Å": 1.14, "bonded": "C to 1 Mo (×3); H to 1 Mo; C to 2 Mo (×4); O to 2 Mo"}, "top": {"eV_against_the_top_on_the_structures_mesh": 0.0, "parting_C1–H4_Å": 1.52, "bonded": "C to 1 Mo (×3); H to 2 Mo; C to 2 Mo (×4); O to 2 Mo"}, "after": {"eV_against_the_top_on_the_structures_mesh": -0.46, "parting_C1–H4_Å": 2.65, "bonded": "C to 1 Mo (×4); H to 2 Mo; C to 2 Mo (×3); O to 2 Mo; H to 1 Mo"}}, "at_the_top": {"bonds_to_the_slab_Å": {"C1–Mo(s)": [2.33], "H4–Mo(s)": [1.84, 2.17], "C5–Mo(s)": [2.31, 2.66], "C7–Mo(s)": [2.42, 2.57], "C8–Mo(s)": [2.32], "C10–Mo(s)": [2.25], "C12–Mo(s)": [2.39, 2.6], "O16–Mo(s)": [2.09, 2.22], "C17–Mo(s)": [2.32, 2.48]}, "own_bonds_Å": {"C1–C5": 1.45, "C5–C7": 1.48, "C7–C8": 1.44, "C8–C10": 1.42, "C10–C12": 1.45, "C12–C14": 1.54, "C14–O16": 1.45, "C7–C17": 1.49, "C14–C17": 1.53}, "bader_charge_e": -2.09, "bader_charges_e": {"C1": -0.15, "C5": -0.23, "C7": -0.17, "C8": -0.15, "C10": -0.16, "C12": -0.28, "C14": 0.49, "O16": -1.11, "C17": -0.32}, "work_function_eV": {"clean": 4.27, "with_it": 3.72}, "d_band_centre_of_the_bonded_atoms_when_clean_eV": -0.15, "largest_move_of_a_slab_atom_Å": 0.19, "wavenumbers_cm-1": "864i 104 124 161 224 252 258 286 302 349 365 391 410 445 488 492 531 562 627 669 710 754 790 814 841 873 887 927 977 1007 1023 1056 1076 1091 1123 1162 1192 1238 1260 1268 1287 1346 1377 1402 1417 1572 2593 2830 2838 2983 2990 3062 3084 3109", "structure_Å": "C1 0.00 0.00 2.25; H2 0.12 0.85 2.93; H3 0.67 -0.83 2.50; H4 1.01 0.37 1.17; C5 -1.36 -0.32 1.87; H6 -2.12 0.42 2.18; C7 -1.91 -1.70 1.80; C8 -1.20 -2.81 2.37; H9 -0.23 -2.65 2.84; C10 -1.76 -4.11 2.30; H11 -1.23 -4.97 2.72; C12 -3.03 -4.25 1.63; H13 -3.47 -5.25 1.81; C14 -4.01 -3.10 1.85; H15 -4.27 -3.09 2.93; O16 -5.28 -3.33 1.19; C17 -3.37 -1.76 1.51; H18 -3.86 -0.92 2.09; Mo(s) -0.42 0.85 0.12; Mo(s) 2.08 0.34 -0.72; Mo(s) -2.13 -1.12 -0.55; Mo(s) -1.25 -3.57 0.18; Mo(s) -2.94 -5.47 -0.67; Mo(s) -6.30 -2.57 -0.63; Mo(s) -5.50 -5.04 0.01; Mo(s) -4.69 -0.55 0.04"}}, "run_times": ["a search for a fragment's poses with the learned potential PET-MAD (102 atoms): 2,287 s on 16 vCPUs (Intel Xeon).", "a search for a step's saddles with the learned potential PET-MAD (102 atoms): 886 s on 16 vCPUs (AMD EPYC).", "rev-vdW-DF2 search for a saddle and its ends in our DFT code, with the learned potential PET-MAD choosing the steps, 2 runs (102 atoms): 950 to 1,193 s each on 16 vCPUs (AMD EPYC, Intel Xeon).", "rev-vdW-DF2 relaxation of a slab in our DFT code (84 atoms): 71 s on 16 vCPUs (Intel Xeon).", "rev-vdW-DF2 single point on a slab in our DFT code, with a search for lower electronic states, 3 runs (84 to 102 atoms): 73 to 617 s each on 16 vCPUs (AMD EPYC, Intel Xeon).", "r²SCAN+rVV10 single point on a slab in our DFT code, with a search for lower electronic states, 2 runs (84 to 102 atoms): 220 to 405 s each on 16 vCPUs (AMD EPYC, Intel Xeon).", "optB88-vdW single point on a slab in our DFT code, with a search for lower electronic states, 2 runs (84 to 102 atoms): 70 to 442 s each on 16 vCPUs (AMD EPYC, Intel Xeon).", "RPBE single point on a slab in our DFT code, with a search for lower electronic states, 2 runs (84 to 102 atoms): 80 to 156 s each on 16 vCPUs (AMD EPYC, Intel Xeon).", "searches for saddles and their ends with a learned potential, and not DFT (102 atoms): 18 s on one shared H100.", "rev-vdW-DF2 force constants of an adsorbate by finite differences in our DFT code, 3 runs (102 atoms): 793 to 1,721 s each on 16 vCPUs (AMD EPYC, Intel Xeon)."]}